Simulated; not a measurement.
{"formula": "Be2B", "space_group": "Fm-3m", "property": "relaxed structure and ground state", "method": {"name": "BLYP", "program": "dft", "in_general": "The crystal is relaxed with density functional theory in a plane-wave PAW code, using BLYP, a GGA functional, with spin. DFT starts from a learned potential's guess (PET-MAD or PET-OMat) where that lies near the starting structure, and from the starting structure too where the guess goes far. A few collinear magnetic orders are tried wherever a moment survives, and the relaxation keeps the starting symmetry unless such an order lowers it. All this is at 0 K, for perfectly ordered crystals, without zero-point energy, spin–orbit coupling, a Hubbard U or long-range dispersion forces."}, "structure": {"cell": {"a": 4.586}, "sites": [["Be", "8c", 0.25, 0.25, 0.25], ["B", "4a", 0, 0, 0]], "relaxed_in": "BLYP", "starting_structure": "a measured one from the Crystallography Open Database", "before_relaxation": {"space_group": "Fm-3m", "cell": {"a": 4.67}, "sites": [["Be", "8c", 0.25, 0.25, 0.25], ["B", "4a", 0, 0, 0]]}}, "values": {"volume_Å3_per_atom": 8.04, "density_g_per_cm3": 1.99, "formation_energy_eV_per_atom": -0.049, "band_gap_eV": 0.0, "magnetic_order": "none"}, "measured": ["Measured at an unlisted temperature: a = 4.670 Å (Wyckoff, Crystal Structures, volume 1, 1963; COD 9009052). The relaxed volume is 5.3% smaller."], "notes_on_the_results": {"notes": ["Relaxed Be₂B: space group Fm-3m, 3 atoms in the primitive cell, 8.04 Å³ per atom, 1.99 g/cm³", "Neighbours: Be has 4 B at 1.99 Å and 6 Be at 2.29 Å [BeB₄ tetrahedron]. B has 8 Be at 1.99 Å [BBe₈ cube].", "Formation energy: −0.049 eV per atom, from hcp Be (space group P6_3/mmc) and α-rhombohedral B (space group R-3m).", "Magnetism: no moments survive from a start with parallel spins.", "Band gap (BLYP): none, so it is a metal. The density of states at the Fermi level, averaged over about 0.1 eV, is 0.26 per eV per atom."]}, "run_times": {"this_calculation": ["BLYP single point, 3 runs (3 atoms): from 1 s (7×7×7 k-mesh, spin-polarised) to 1 s (11×11×11 k-mesh, light settings) on 4 vCPUs, summing to 3 s.", "BLYP relaxation, 2 runs (3 atoms, 4 steps): 2 s (12×12×12 k-mesh) and 5 s (20×20×20 k-mesh) on 4 vCPUs.", "BLYP single point with band energies (3 atoms, 12×12×12 k-mesh, bands at 256 k-points): 1 s on 4 vCPUs (Intel Xeon).", "Together these used 44 vCPU-seconds."]}}